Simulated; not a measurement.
{"formula": "Rb2Ba3Cu2Sb2S10", "space_group": "C2/m", "property": "infrared spectrum", "method": {"name": "r²SCAN+rVV10, from the harmonic vibrations at Γ and the Born charges, with the response to a field in r²SCAN", "program": "dft", "known_error": "In our tests of r²SCAN on 200 measured infrared and Raman lines of 41 crystals, half of the frequencies were within 1.6% and nine in ten within 7%, soft ones worst, but no intensity was compared with a measurement."}, "notes": ["By symmetry, the optical modes are 15Ag + 12Bg, seen in Raman spectra alone; and 11Au + 16Bu, seen in infrared spectra alone.", "Only a few kinds of bond are examined in naming a mode's motion, so it may also stretch others.", "The lines are at their harmonic, transverse frequencies. Stability away from Γ wasn't calculated. Intensities are areas, averaged over directions and for a mole of the formula as it's written. A relative one has the largest as 100, and is null where symmetry forbids the line. Brackets give the direction of the field that is absorbed. Only the main shares of the kinetic energy are given.", "The values leave out spin–orbit coupling.", "The remaining notes are on the crystal's structure and ground state.", "r²SCAN+rVV10 puts Cu's and Ag's filled d levels too high, so such a compound's gap is typically 0.6 to 1.1 eV too narrow, and can close."], "structure": {"cell": {"a": 15.878, "b": 7.344, "c": 9.257, "beta": 116}, "sites": [["Rb", "4i", 0.2895, 0, 0.066], ["Ba", "2a", 0, 0, 0], ["Ba", "4i", 0.1664, 0, 0.5098], ["Cu", "4h", 0, 0.2927, 0.5], ["Sb", "4i", 0.4331, 0, 0.7814], ["S", "4i", 0.3825, 0, 0.4919], ["S", "8j", 0.0653, 0.1464, 0.738], ["S", "8j", 0.1698, 0.2551, 0.2198]], "relaxed_in": "r²SCAN+rVV10", "starting_structure": "a calculated one from the Open Quantum Materials Database"}, "values": {"infrared_active_lines": 27, "strongest_line_cm-1": 316, "its_intensity_km_per_mol": 649, "total_intensity_km_per_mol": 3791, "highest_polar_longitudinal_frequency_cm-1": 414, "lines": [{"frequency_cm-1": 45, "symmetry": "Bg", "relative_intensity": null, "raman_active": true, "kinetic_energy": "Ba 60%, Cu 21%"}, {"frequency_cm-1": 53, "symmetry": "Au (∥ b)", "relative_intensity": 5, "raman_active": false, "kinetic_energy": "Ba 63%, Rb 23%"}, {"frequency_cm-1": 55, "symmetry": "Ag", "relative_intensity": null, "raman_active": true, "kinetic_energy": "Rb 79%"}, {"frequency_cm-1": 59, "symmetry": "Bu (⊥ b)", "relative_intensity": 4, "raman_active": false, "kinetic_energy": "Rb 47%, Ba 25%, Cu 16%"}, {"frequency_cm-1": 63, "symmetry": "Au (∥ b)", "relative_intensity": 0, "raman_active": false, "kinetic_energy": "Ba 54%, Rb 38%"}, {"frequency_cm-1": 64, "symmetry": "Bg", "relative_intensity": null, "raman_active": true, "kinetic_energy": "Cu 42%, S 41%"}, {"frequency_cm-1": 64, "symmetry": "Bu (⊥ b)", "relative_intensity": 0, "raman_active": false, "kinetic_energy": "Rb 37%, Ba 35%, Sb 16%"}, {"frequency_cm-1": 66, "symmetry": "Ag", "relative_intensity": null, "raman_active": true, "kinetic_energy": "Ba 34%, Rb 32%, Sb 19%"}, {"frequency_cm-1": 68, "symmetry": "Bu (⊥ b)", "relative_intensity": 3, "raman_active": false, "kinetic_energy": "Cu 30%, Ba 26%, S 24%"}, {"frequency_cm-1": 70, "symmetry": "Au (∥ b)", "relative_intensity": 26, "raman_active": false, "kinetic_energy": "S 35%, Rb 22%, Ba 20%"}, {"frequency_cm-1": 72, "symmetry": "Ag", "relative_intensity": null, "raman_active": true, "kinetic_energy": "Rb 71%"}, {"frequency_cm-1": 72, "symmetry": "Bg", "relative_intensity": null, "raman_active": true, "kinetic_energy": "Sb 52%, S 22%, Cu 20%"}, {"frequency_cm-1": 76, "symmetry": "Bu (⊥ b)", "relative_intensity": 12, "raman_active": false, "kinetic_energy": "Sb 27%, Ba 26%, Rb 25%"}, {"frequency_cm-1": 78, "symmetry": "Ag", "relative_intensity": null, "raman_active": true, "kinetic_energy": "Ba 80%"}, {"frequency_cm-1": 82, "symmetry": "Au (∥ b)", "relative_intensity": 0, "raman_active": false, "kinetic_energy": "Sb 48%, S 30%"}, {"frequency_cm-1": 82, "symmetry": "Ag", "relative_intensity": null, "raman_active": true, "kinetic_energy": "Sb 49%, Ba 30%"}, {"frequency_cm-1": 85, "symmetry": "Bg", "relative_intensity": null, "raman_active": true, "kinetic_energy": "Rb 85%"}, {"frequency_cm-1": 90, "symmetry": "Bu (⊥ b)", "relative_intensity": 5, "raman_active": false, "kinetic_energy": "Ba 34%, Rb 27%, S 16%"}, {"frequency_cm-1": 96, "symmetry": "Bu (⊥ b)", "relative_intensity": 32, "raman_active": false, "kinetic_energy": "Ba 51%, Sb 17%"}, {"frequency_cm-1": 97, "symmetry": "Au (∥ b)", "relative_intensity": 0, "raman_active": false, "kinetic_energy": "S 87%"}, {"frequency_cm-1": 101, "symmetry": "Bg", "relative_intensity": null, "raman_active": true, "kinetic_energy": "Cu 49%, Ba 30%"}, {"frequency_cm-1": 101, "symmetry": "Bu (⊥ b)", "relative_intensity": 6, "raman_active": false, "kinetic_energy": "Cu 37%, Sb 24%, Ba 17%"}, {"frequency_cm-1": 104, "symmetry": "Ag", "relative_intensity": null, "raman_active": true, "kinetic_energy": "Sb 49%, S 21%, Cu 16%"}, {"frequency_cm-1": 109, "symmetry": "Ag", "relative_intensity": null, "raman_active": true, "kinetic_energy": "Cu 47%, Ba 28%, S 22%"}, {"frequency_cm-1": 113, "symmetry": "Bg", "relative_intensity": null, "raman_active": true, "kinetic_energy": "S 84%"}, {"frequency_cm-1": 116, "symmetry": "Bu (⊥ b)", "relative_intensity": 17, "raman_active": false, "kinetic_energy": "Ba 84%"}, {"frequency_cm-1": 133, "symmetry": "Ag", "relative_intensity": null, "raman_active": true, "kinetic_energy": "S 83%"}, {"frequency_cm-1": 136, "symmetry": "Bg", "relative_intensity": null, "raman_active": true, "kinetic_energy": "S 92%"}, {"frequency_cm-1": 141, "symmetry": "Au (∥ b)", "relative_intensity": 1, "raman_active": false, "kinetic_energy": "S 69%, Cu 26%"}, {"frequency_cm-1": 142, "symmetry": "Bu (⊥ b)", "relative_intensity": 71, "raman_active": false, "kinetic_energy": "S 68%, Ba 21%"}, {"frequency_cm-1": 147, "symmetry": "Bg", "relative_intensity": null, "raman_active": true, "kinetic_energy": "S 91%"}, {"frequency_cm-1": 151, "symmetry": "Au (∥ b)", "relative_intensity": 60, "raman_active": false, "kinetic_energy": "S 73%, Cu 21%"}, {"frequency_cm-1": 161, "symmetry": "Bu (⊥ b)", "relative_intensity": 24, "raman_active": false, "kinetic_energy": "S 83%"}, {"frequency_cm-1": 169, "symmetry": "Au (∥ b)", "relative_intensity": 25, "raman_active": false, "kinetic_energy": "S 91%"}, {"frequency_cm-1": 173, "symmetry": "Ag", "relative_intensity": null, "raman_active": true, "kinetic_energy": "S 88%"}, {"frequency_cm-1": 173, "symmetry": "Bg", "relative_intensity": null, "raman_active": true, "kinetic_energy": "S 96%"}, {"frequency_cm-1": 198, "symmetry": "Bu (⊥ b)", "relative_intensity": 7, "raman_active": false, "kinetic_energy": "S 87%", "motion": "stretches Cu–S"}, {"frequency_cm-1": 207, "symmetry": "Bg", "relative_intensity": null, "raman_active": true, "kinetic_energy": "S 94%", "motion": "stretches Cu–S"}, {"frequency_cm-1": 211, "symmetry": "Au (∥ b)", "relative_intensity": 9, "raman_active": false, "kinetic_energy": "S 92%", "motion": "stretches Cu–S"}, {"frequency_cm-1": 221, "symmetry": "Ag", "relative_intensity": null, "raman_active": true, "kinetic_energy": "S 92%"}, {"frequency_cm-1": 226, "symmetry": "Bu (⊥ b)", "relative_intensity": 42, "raman_active": false, "kinetic_energy": "S 87%"}, {"frequency_cm-1": 248, "symmetry": "Bu (⊥ b)", "relative_intensity": 22, "raman_active": false, "kinetic_energy": "S 62%, Cu 36%", "motion": "stretches Cu–S"}, {"frequency_cm-1": 254, "symmetry": "Ag", "relative_intensity": null, "raman_active": true, "kinetic_energy": "S 99%"}, {"frequency_cm-1": 262, "symmetry": "Ag", "relative_intensity": null, "raman_active": true, "kinetic_energy": "S 89%", "motion": "stretches Cu–S"}, {"frequency_cm-1": 274, "symmetry": "Bg", "relative_intensity": null, "raman_active": true, "kinetic_energy": "S 69%, Cu 31%", "motion": "stretches Cu–S"}, {"frequency_cm-1": 293, "symmetry": "Au (∥ b)", "relative_intensity": 4, "raman_active": false, "kinetic_energy": "S 98%", "motion": "stretches Cu–S"}, {"frequency_cm-1": 313, "symmetry": "Bg", "relative_intensity": null, "raman_active": true, "kinetic_energy": "S 82%, Sb 18%"}, {"frequency_cm-1": 316, "symmetry": "Au (∥ b)", "relative_intensity": 100, "raman_active": false, "kinetic_energy": "S 82%, Sb 18%"}, {"frequency_cm-1": 321, "symmetry": "Ag", "relative_intensity": null, "raman_active": true, "kinetic_energy": "S 82%, Sb 18%"}, {"frequency_cm-1": 325, "symmetry": "Bu (⊥ b)", "relative_intensity": 70, "raman_active": false, "kinetic_energy": "S 81%, Sb 18%"}, {"frequency_cm-1": 349, "symmetry": "Bu (⊥ b)", "relative_intensity": 28, "raman_active": false, "kinetic_energy": "S 86%"}, {"frequency_cm-1": 357, "symmetry": "Ag", "relative_intensity": null, "raman_active": true, "kinetic_energy": "S 86%"}, {"frequency_cm-1": 413, "symmetry": "Bu (⊥ b)", "relative_intensity": 10, "raman_active": false, "kinetic_energy": "S 100%", "motion": "stretches S–S"}, {"frequency_cm-1": 419, "symmetry": "Ag", "relative_intensity": null, "raman_active": true, "kinetic_energy": "S 100%", "motion": "stretches S–S"}]}, "ground_state": {"method": "r²SCAN+rVV10", "program": "dft", "energy_above_hull_meV_per_atom": 0, "magnetic_order": "none"}, "notes_on_the_results": {"notes": ["The Born charges, as means over directions and each element's atoms, are 1.47 for Rb, 2.73 for Ba, 0.47 for Cu, 2.14 for Sb and −1.64 for S. A line's dipole needn't follow from the mean Born charges, since their principal values run from 1.92 to 3.90 for Ba, from 0.02 to 0.72 for Cu, from 1.03 to 2.84 for Sb and from −2.84 to −0.54 for S."]}, "run_times": {"this_property": ["r²SCAN+rVV10 finite-difference Γ-point phonons with their ground state (19 atoms, 36 k-points): 2.8 min on 16 vCPUs (AMD EPYC).", "r²SCAN DFPT permittivity and Born charges with their ground state (19 atoms, 36 k-points, further k-points of its own for the field's response): 44 s on 16 vCPUs (AMD EPYC).", "Together these used 57 vCPU-minutes."]}}